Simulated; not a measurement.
{"formula": "Cs2LiAgCl4", "space_group": "P4mm", "property": "orbital make-up of the electronic states", "method": {"name": "r²SCAN+rVV10, with Löwdin's projections of the states", "program": "our DFT code", "known_error": "In our tests on 61 crystals, our DFT code and VASP agreed within 0.05 eV on a centre and 1 point on a share nine times in ten, but another choice of orbitals often changes a share by 10 to 60% of itself, and typically moves a centre by 0.1 eV, or by 0.3 for an early metal's d and 0.7 for a metal's p."}, "notes": ["Our DFT code projects the states on free atoms' orbitals, made orthogonal by Löwdin's method, and our own script averages over energy, so counts and shares are approximate.", "A shell's centre is the mean energy of the middle 80% of its filled states, over all its element's atoms, and its marks are the means around their 10% and 90% points. Its count includes its share of the bonds, so a formally empty shell has one too.", "Energies are from the valence-band top, and states are counted down to −12 eV, or −17 for Cs 5p and Cl 3p. A shell may have gaps between its marks, so its centre is a mean and needn't be a level. Weight in a distant band can pull a mark far out, and the centre too.", "The shares of the highest filled and the lowest empty state are means over any states that are degenerate with them. Those within 0.3 eV can differ, since a flatter band nearby can outweigh that state.", "The empty d shell of Cs isn't projected on, so the other atoms' shares take in part of that weight.", "These states are calculated without spin–orbit coupling, which would split Cs 5p.", "The remaining notes are on the crystal's structure and ground state.", "r²SCAN+rVV10 puts Cu's and Ag's filled d levels too high, so such a compound's gap is typically 1 to 2 eV too narrow, and can close."], "caution": "Some of these results are doubtful; see the notes after them.", "structure": {"cell": {"a": 4.935, "c": 9.604}, "sites": [["Cs", "1a", 0, 0, 0], ["Cs", "1b", 0.5, 0.5, 0.4054], ["Li", "1a", 0, 0, 0.6051], ["Ag", "1b", 0.5, 0.5, 0.7947], ["Cl", "1a", 0, 0, 0.3632], ["Cl", "1b", 0.5, 0.5, 0.0549], ["Cl", "2c", 0.5, 0, 0.6838]], "relaxed_in": "r²SCAN+rVV10", "starting_structure": "a calculated one from the Open Quantum Materials Database"}, "values": {"filled_shells": {"Cs 5p": {"electrons_per_atom": 6.0, "centre_eV": -7.37, "lower_mark_eV": -7.6, "upper_mark_eV": -6.9}, "Ag 4d": {"electrons_per_atom": 9.9, "centre_eV": -2.17, "lower_mark_eV": -3.8, "upper_mark_eV": -0.8}, "Cl 3p": {"electrons_per_atom": 5.7, "centre_eV": -2.44, "lower_mark_eV": -3.9, "upper_mark_eV": -1.2}}, "shares_within_0.3_eV_of_the_valence_band_top_percent": {"Cl 3p": 56, "Ag 4d": 43, "the rest": 1}, "shares_within_0.3_eV_of_the_conduction_band_bottom_percent": {"Cl 3p": 8, "the rest": 92}, "shares_of_the_highest_filled_state_percent": {"Cl 3p": 60, "Ag 4d": 40}, "shares_of_the_lowest_empty_state_percent": {"Cl 3p": 6, "the rest": 94}}, "ground_state": {"method": "r²SCAN+rVV10", "program": "our DFT code", "energy_above_hull_meV_per_atom": 9, "magnetic_order": "none"}, "notes_on_the_results": {"notes": ["The highest energy at which Cs 5p holds most of the states is −7.01 eV, and the next band begins 2.45 eV above that.", "The rest of the states lies in shells that aren't named, such as most elements' outer s, or in no orbital, as between the atoms. At the conduction-band bottom it is so large that the named shells are a poor description. Most metals' empty p shells aren't projected on, so their neighbours' counts and shares take in part of that weight."]}, "run_times": {"this_property": ["Our DFT code, r²SCAN+rVV10 single point with density of states (8 atoms, 75 k-points, 726-point k-mesh for the density of states): 21 s on 16 vCPUs (Intel Xeon)."]}}